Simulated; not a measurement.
{"material": "amorphous Nb₀.₉Sc₀.₁O₂.₄ on GaN", "family": "amorphous insulators on GaN and silicon carbide", "design": {"channel": "GaN", "host": "Nb", "guest": "Sc", "share": 0.1, "nitrogen": 0}, "what": "one cell of amorphous Nb₀.₉Sc₀.₁O₂.₄", "formula": "Nb27Sc3O72", "method": "Quenched from the melt with the learned potential PET-MAD, which also gave the vibrations, and relaxed with its cell in r²SCAN (our DFT code). The gap with vibrations is from one snapshot, so its difference from the gap at rest is noisy. A gap is at Γ. It passes over one filled level for every 20 anions, and up to as many empty ones that are spread over fewer than ten atoms. Our DFT code is version 0.2.0, and VASP is version 6.6.1, in our patched build r10. PET-MAD gives forces in two ways, as the gradient of its energy and by a quicker direct prediction, which needn't agree with it. This cell was quenched with the gradient, and the glasses in the method's own check against measurements with the direct forces. The optical permittivity is from r²SCAN in VASP.", "check_against_measurements": {"summary": "Barriers for holes were compared with 18 photoemission values from three groups, mostly of simple oxides on GaN. A change of insulator within one group's values was 0.63 eV off, against 1.03 eV for predicting no change, but among the metal oxides alone it was hardly better than predicting no change. Barriers for electrons failed the same check (1.6 eV off, no better than no change), and oxynitrides, the interface's own dipole and the other properties are unchecked.", "properties": {"barrier for holes": {"bar": "missed, with an error in a change of 0.63 eV, where 0.5 was allowed and predicting no change gives 1.03", "least_change_taken_as_resolved": "0.65 eV"}}, "failed": {"barrier for electrons": "an error in a change of 1.63 eV, against a bar of 0.50 and 1.60 for predicting no change"}}, "known_limit": "Against 12 measured cases on GaN and SiC, ten of this method's conduction edges were within about 0.8 eV, as often high as low. MgO's was about 3 eV too low, and that of an oxide of Al and Ti 1.5 eV too high. So a change in the barrier for electrons between insulators was no better than predicting none.", "caveats": ["By our own rule, a cell is partly crystallised if its cations' strongest Bragg peak is over half a perfect crystal's. Glassy ones have 0.15 to 0.4 of it, and some lie between.", "The hybrid's gaps of these glasses can miss those of real films by about 2 eV either way. Silica's is 9.9 eV against a measured 8.9 (Afanas'ev and Stesmans, 2000), and MgO's barriers on GaN are 2.3 eV for holes and 0.1 for electrons, against a measured 1.2 and 2.8 (Supardan and colleagues, 2019)."], "quench_ps": 13.8, "partly_crystallised": false, "density_g_cm3": 3.833, "optical_permittivity_zz": 4.029, "gap_ev": {"r2scan": 3.529, "hse06": 4.566, "dielectric_dependent_pbe0": 5.315, "dielectric_dependent_pbe0_with_vibrations": 4.957}, "cations": {"Nb": {"anions_around": 5.296, "median_bond_angstrom": 1.949}, "Sc": {"anions_around": 5.667, "median_bond_angstrom": 2.099}}, "largest_force_left_ev_angstrom": 0.03, "structure_from_learned_potential": {"lattice_angstrom": [[11.895, 0.0, 0.0], [0.0, 11.895, 0.0], [0.0, 0.0, 11.895]], "sites_fractional": [["O", 0.8715, 0.3392, 0.6561], ["O", 0.7863, 0.6609, 0.7043], ["O", 0.5704, 0.1002, 0.6641], ["O", 0.5042, 0.3508, 0.0236], ["Nb", 0.7482, 0.2459, 0.3352], ["O", 0.2522, 0.2533, 0.8628], ["O", 0.4385, 0.3558, 0.8194], ["O", 0.2103, 0.0682, 0.5546], ["O", 0.0695, 0.2315, 0.5208], ["Sc", 0.1357, 0.9149, 0.2828], ["Nb", 0.2787, 0.3929, 0.762], ["Nb", 0.9694, 0.4084, 0.7541], ["O", 0.6279, 0.2004, 0.443], ["O", 0.8926, 0.4489, 0.8853], ["Nb", 0.5239, 0.1137, 0.516], ["O", 0.8348, 0.8592, 0.036], ["O", 0.6486, 0.2442, 0.8096], ["Nb", 0.5652, 0.0948, 0.8282], ["O", 0.077, 0.2076, 0.0364], ["O", 0.2739, 0.3208, 0.6313], ["O", 0.5433, 0.8642, 0.2257], ["O", 0.3715, 0.7877, 0.6907], ["O", 0.6115, 0.3037, 0.2519], ["O", 0.8103, 0.3877, 0.3324], ["Nb", 0.4123, 0.8305, 0.8617], ["O", 0.7021, 0.5253, 0.1738], ["Nb", 0.6747, 0.6713, 0.8111], ["Nb", 0.0387, 0.6798, 0.6216], ["O", 0.5948, 0.6638, 0.64], ["O", 0.909, 0.483, 0.128], ["O", 0.4664, 0.1581, 0.9305], ["O", 0.4533, 0.8521, 0.0111], ["O", 0.2111, 0.8345, 0.417], ["O", 0.6995, 0.3851, 0.0086], ["Sc", 0.8848, 0.0296, 0.3226], ["Nb", 0.223, 0.2286, 0.4916], ["O", 0.5176, 0.9709, 0.4476], ["Nb", 0.8148, 0.9251, 0.9039], ["Nb", 0.2697, 0.6907, 0.4038], ["Nb", 0.1486, 0.2166, 0.1875], ["O", 0.2382, 0.2072, 0.3414], ["O", 0.305, 0.4327, 0.9882], ["Nb", 0.9684, 0.789, 0.139], ["O", 0.0235, 0.969, 0.417], ["O", 0.6176, 0.7284, 0.4223], ["Sc", 0.9256, 0.1976, 0.5858], ["Nb", 0.3978, 0.8105, 0.1632], ["Nb", 0.3543, 0.2752, 0.9796], ["Nb", 0.0397, 0.137, 0.8985], ["O", 0.2213, 0.5797, 0.293], ["O", 0.0778, 0.6907, 0.785], ["O", 0.0506, 0.801, 0.9948], ["O", 0.6989, 0.8239, 0.8394], ["O", 0.1483, 0.6427, 0.5213], ["O", 0.0963, 0.7634, 0.2198], ["O", 0.3474, 0.5372, 0.7252], ["O", 0.1042, 0.8442, 0.6516], ["O", 0.0439, 0.3056, 0.2707], ["O", 0.9836, 0.5327, 0.6564], ["O", 0.725, 0.8591, 0.5501], ["O", 0.8034, 0.1515, 0.2297], ["O", 0.4693, 0.9635, 0.8057], ["Nb", 0.0869, 0.9742, 0.5618], ["Nb", 0.8097, 0.4979, 0.0162], ["O", 0.785, 0.6079, 0.4176], ["Nb", 0.8416, 0.5472, 0.2889], ["O", 0.1906, 0.397, 0.4478], ["O", 0.8452, 0.1611, 0.4411], ["O", 0.9612, 0.9273, 0.2078], ["O", 0.5038, 0.6962, 0.8331], ["O", 0.9318, 0.8728, 0.8157], ["O", 0.1316, 0.5764, 0.0636], ["O", 0.7513, 0.9328, 0.3346], ["O", 0.0132, 0.2421, 0.7836], ["O", 0.379, 0.6376, 0.5114], ["O", 0.2148, 0.3935, 0.1944], ["O", 0.9018, 0.0714, 0.9238], ["O", 0.7549, 0.6334, 0.9505], ["O", 0.9143, 0.7318, 0.5456], ["O", 0.3922, 0.186, 0.509], ["Nb", 0.0933, 0.832, 0.8494], ["Nb", 0.6142, 0.8699, 0.3654], ["O", 0.6336, 0.5001, 0.8131], ["O", 0.1114, 0.0759, 0.225], ["O", 0.6829, 0.0327, 0.9006], ["O", 0.8668, 0.6873, 0.2041], ["Nb", 0.7415, 0.7134, 0.5479], ["O", 0.4523, 0.4871, 0.1975], ["Nb", 0.5865, 0.3682, 0.8748], ["Nb", 0.5779, 0.4205, 0.1566], ["O", 0.3441, 0.6747, 0.0978], ["Nb", 0.4326, 0.6544, 0.6582], ["O", 0.1153, 0.0082, 0.8553], ["O", 0.3864, 0.7341, 0.309], ["O", 0.2961, 0.2063, 0.1035], ["O", 0.1304, 0.4333, 0.7872], ["Nb", 0.2615, 0.534, 0.1101], ["O", 0.9906, 0.5308, 0.3427], ["O", 0.9751, 0.0454, 0.6379], ["O", 0.2561, 0.8285, 0.8765], ["Nb", 0.1222, 0.4416, 0.3214], ["O", 0.2862, 0.9082, 0.1898]]}, "structure_after_r2scan": {"lattice_angstrom": [[11.742, -0.041, -0.16], [-0.041, 12.142, 0.005], [-0.16, 0.005, 11.533]], "sites_fractional": [["O", 0.8681, 0.3407, 0.6372], ["O", 0.7777, 0.6544, 0.7011], ["O", 0.5822, 0.0965, 0.6714], ["O", 0.5069, 0.3406, 0.0283], ["Nb", 0.7586, 0.2476, 0.3358], ["O", 0.2478, 0.2491, 0.8635], ["O", 0.4424, 0.3447, 0.8159], ["O", 0.2183, 0.0718, 0.5574], ["O", 0.0806, 0.2399, 0.5339], ["Sc", 0.1405, 0.933, 0.2843], ["Nb", 0.279, 0.3967, 0.7704], ["Nb", 0.9611, 0.4082, 0.7448], ["O", 0.6472, 0.1994, 0.4541], ["O", 0.8848, 0.4462, 0.8799], ["Nb", 0.5355, 0.1162, 0.5179], ["O", 0.8385, 0.8386, 0.0459], ["O", 0.6533, 0.2331, 0.8295], ["Nb", 0.5637, 0.0873, 0.8383], ["O", 0.0701, 0.1989, 0.0319], ["O", 0.2819, 0.321, 0.6376], ["O", 0.5381, 0.8731, 0.2255], ["O", 0.3632, 0.7849, 0.6796], ["O", 0.6111, 0.3126, 0.2665], ["O", 0.8243, 0.3852, 0.3259], ["Nb", 0.4119, 0.8289, 0.8516], ["O", 0.711, 0.5267, 0.18], ["Nb", 0.6663, 0.663, 0.8087], ["Nb", 0.0269, 0.6829, 0.6227], ["O", 0.5835, 0.6618, 0.626], ["O", 0.9226, 0.5105, 0.125], ["O", 0.4585, 0.148, 0.9373], ["O", 0.4565, 0.8525, 0.0053], ["O", 0.2088, 0.8588, 0.4327], ["O", 0.7009, 0.3871, 0.0199], ["Sc", 0.901, 0.0438, 0.3045], ["Nb", 0.2323, 0.228, 0.4976], ["O", 0.5277, 0.9813, 0.4409], ["Nb", 0.8081, 0.9099, 0.9142], ["Nb", 0.2426, 0.7112, 0.3893], ["Nb", 0.1399, 0.2206, 0.1908], ["O", 0.2343, 0.2016, 0.3394], ["O", 0.3099, 0.4294, 0.9725], ["Nb", 0.9797, 0.7778, 0.1545], ["O", 0.0219, 0.9729, 0.4188], ["O", 0.6378, 0.7284, 0.3911], ["Sc", 0.936, 0.1939, 0.5935], ["Nb", 0.3936, 0.82, 0.1585], ["Nb", 0.353, 0.2663, 0.9824], ["Nb", 0.0279, 0.1272, 0.8936], ["O", 0.224, 0.5799, 0.2821], ["O", 0.0673, 0.6873, 0.7905], ["O", 0.0569, 0.7919, 0.0072], ["O", 0.6933, 0.8147, 0.8389], ["O", 0.1335, 0.6579, 0.5134], ["O", 0.112, 0.7631, 0.2536], ["O", 0.3432, 0.5368, 0.7243], ["O", 0.1004, 0.8412, 0.6596], ["O", 0.0424, 0.3174, 0.2646], ["O", 0.9763, 0.5361, 0.651], ["O", 0.7049, 0.8585, 0.5405], ["O", 0.7998, 0.16, 0.2187], ["O", 0.4634, 0.9624, 0.7964], ["Nb", 0.099, 0.9693, 0.5622], ["Nb", 0.8124, 0.5026, 0.0159], ["O", 0.782, 0.5863, 0.4356], ["Nb", 0.846, 0.5453, 0.3005], ["O", 0.2099, 0.3943, 0.4424], ["O", 0.8653, 0.162, 0.433], ["O", 0.9739, 0.9191, 0.2029], ["O", 0.4984, 0.693, 0.828], ["O", 0.9261, 0.8643, 0.8234], ["O", 0.1433, 0.5777, 0.0453], ["O", 0.7613, 0.945, 0.3223], ["O", 0.9951, 0.2363, 0.7789], ["O", 0.3552, 0.6403, 0.4978], ["O", 0.2159, 0.3953, 0.1833], ["O", 0.8925, 0.0582, 0.925], ["O", 0.7521, 0.6331, 0.9545], ["O", 0.9007, 0.7416, 0.5453], ["O", 0.4041, 0.192, 0.508], ["Nb", 0.0906, 0.8278, 0.854], ["Nb", 0.6292, 0.8795, 0.3632], ["O", 0.6323, 0.4957, 0.8168], ["O", 0.0745, 0.09, 0.2365], ["O", 0.6726, 0.0158, 0.9197], ["O", 0.8744, 0.6935, 0.2356], ["Nb", 0.7315, 0.7128, 0.5394], ["O", 0.4553, 0.4911, 0.1867], ["Nb", 0.5894, 0.3611, 0.8789], ["Nb", 0.5839, 0.4214, 0.1605], ["O", 0.348, 0.6792, 0.0979], ["Nb", 0.4194, 0.6523, 0.644], ["O", 0.1089, 0.0008, 0.8613], ["O", 0.3704, 0.7546, 0.3121], ["O", 0.2892, 0.2048, 0.1093], ["O", 0.1238, 0.4237, 0.7794], ["Nb", 0.272, 0.5338, 0.1005], ["O", 0.999, 0.5278, 0.354], ["O", 0.9916, 0.0436, 0.6417], ["O", 0.2554, 0.8247, 0.8753], ["Nb", 0.1336, 0.4472, 0.3187], ["O", 0.2789, 0.9185, 0.1768]]}, "run_times": ["r²SCAN and HSE06 on the channel's crystal in our DFT code (4 atoms): 11 s on 16 vCPUs (Intel Xeon).", "melt and quench of the insulator on the channel with PET-MAD, 10 runs (279 atoms): 1,166 to 1,823 s each on 16 vCPUs (AMD EPYC).", "r²SCAN relaxation of the stack in our DFT code, 10 runs (369 atoms): 502 to 1,402 s each on 16 vCPUs (AMD EPYC, Intel Xeon).", "melt, quench and vibrations of the glass with PET-MAD, on its energy's gradient, 6 runs (102 atoms): 2,711 to 4,503 s each on 4 vCPUs (AMD EPYC).", "r²SCAN relaxation of the glass in our DFT code, 6 runs (102 atoms): 198 to 515 s each on 16 vCPUs (AMD EPYC, Intel Xeon).", "levels of the glass in our DFT code, once with HSE06 and twice with dielectric-dependent PBE0, 6 runs (102 atoms): 291 to 435 s each on 16 vCPUs (AMD EPYC, Intel Xeon)."]}